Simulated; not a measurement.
{"formula": "AgZn2GaO4", "space_group": "I-42m", "property": "Pockels effect", "method": {"name": "r²SCAN perturbation theory for χ⁽²⁾, the Raman tensors, the Born charges and the vibrations at Γ, in a clamped cell at 0 K and at low optical frequency", "program": "The DFT code, with our own scripts for combining those by Veithen, Gonze and Ghosez's formula", "known_error": "In our tests on three crystals whose gaps in r²SCAN are under 1.5 eV, CdSe's r was 0.9 times the measured one, GaAs's 1.4 times, and CuCl's had the wrong sign."}, "notes": ["r is in Voigt's notation, with x, y and z along a, b and c. Symmetry gives the entries that aren't listed, and all change sign in the inverted crystal.", "Each largest value is over all polarisations of the light and directions of the field. The field's sense, which isn't given, is the one that makes r positive, and its parts' signs follow that.", "A field E changes the refractive index n by −n³rE/2.", "r²SCAN can make the gap of an oxide of Zn far too narrow and the electrons' response too large, as in our tests it made ZnO's d₃₃ three times what Zu et al. (arXiv:2304.14532) measured.", "The remaining notes are on the crystal's structure and ground state.", "r²SCAN puts Cu's and Ag's filled d levels too high, so such a compound's gap is typically 0.8 to 1.5 eV too narrow, and can close."], "structure": {"cell": {"a": 4.84, "c": 8.588}, "sites": [["Ag", "2a", 0, 0, 0], ["Zn", "4d", 0, 0.5, 0.25], ["Ga", "2b", 0, 0, 0.5], ["O", "8i", 0.2091, 0.2091, 0.3637]], "relaxed_in": "r²SCAN", "starting_structure": "a calculated one from the Alexandria database"}, "values": {"largest_r_pm_per_V": 12.3, "largest_n3r_pm_per_V": 135, "largest_n3r_over_the_permittivity_along_the_field_pm_per_V": 13.6, "of_the_largest_r": {"light_polarised": "at θ = 57° from z and φ = 45° from x", "field": "at θ = 50° from z and φ = 45° from x", "electrons_part_pm_per_V": 13.1, "ions_part_pm_per_V": -0.83, "clamped_permittivity_along_the_field": 10.0, "vibrations_that_give_most": [{"frequency_cm-1": 333, "part_pm_per_V": -0.48, "kinetic_energy": "82% on O"}, {"frequency_cm-1": 432, "part_pm_per_V": -0.31, "kinetic_energy": "83% on O and 12% on Zn"}, {"frequency_cm-1": 243, "part_pm_per_V": -0.23, "kinetic_energy": "53% on Zn, 29% on Ga and 17% on O"}]}, "of_the_largest_n3r_over_the_permittivity": {"light_polarised": "at θ = 54° from z and φ = 45° from x", "field": "at θ = 60° from z and φ = 45° from x", "refractive_index": 2.22, "r_pm_per_V": 12.2, "electrons_part_pm_per_V": 13.2, "ions_part_pm_per_V": -0.97, "clamped_permittivity_along_the_field": 9.8, "vibrations_that_give_most": [{"frequency_cm-1": 333, "part_pm_per_V": -0.56, "kinetic_energy": "82% on O"}, {"frequency_cm-1": 432, "part_pm_per_V": -0.37, "kinetic_energy": "83% on O and 12% on Zn"}]}, "r_pm_per_V": {"r63": -11.2, "r41": -10.4}, "electrons_parts_pm_per_V": {"r63": -11.2, "r41": -11.5}, "ions_parts_pm_per_V": {"r63": 0.01, "r41": 1.18}, "refractive_indices_for_light_polarised": {"across c": 2.23, "along c": 2.2}}, "ground_state": {"method": "r²SCAN", "program": "dft", "energy_above_hull_meV_per_atom": 79, "magnetic_order": "none"}, "notes_on_the_results": {"notes": ["The electrons' response keeps r²SCAN's own gap, which is about 0.5 eV on its k-mesh, though a mesh can miss the band edges. The cell is clamped, as above its acoustic resonances, so the part that a piezoelectric strain adds is left out.", "The product n³r is largest for about the same light and field as r."]}, "run_times": {"this_property": ["r²SCAN DFPT Raman tensors and χ⁽²⁾ with their ground state (8 atoms, 5×5×5 k-mesh, 11×11×11 k-mesh for the density and further k-points of its own for the field's response): 4.1 min on 16 vCPUs (AMD EPYC).", "r²SCAN DFPT Γ-point phonons, permittivity and Born charges with their ground state (8 atoms, 432 k-points, 12×12×12 k-mesh for the density and further k-points of its own for the field's response): 2.1 min on 16 vCPUs (AMD EPYC).", "Together these used 99 vCPU-minutes."]}}